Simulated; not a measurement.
{"formula": "BaPdCuSn2", "space_group": "P4/nmm", "property": "electric field gradients and quadrupole couplings", "method": {"name": "r²SCAN", "program": "our DFT code", "known_error": "In our tests on 74 crystals, 83 quadrupole couplings of various elements lay typically 10% from the measured ones, and within 25% four times in five, though small ones can be far off."}, "notes": ["The gradients are for atoms at rest. Vzz is the tensor's principal value of largest size. A coupling is the size of eQVzz/h, for the isotope's tabulated quadrupole moment Q (Stone, IAEA, INDC(NDS)-0833, 2021). A site's number counts its element's sites in the structure's order.", "Spin–orbit coupling is left out, which can move the gradients at and beside Sn. In our tests it moved some heavy elements' by next to nothing, and Bi's in Bi₂Se₃ by over half.", "The gradient at Pd is what is left of large parts that cancel. In our repeats of gradients over 0.3 × 10²¹ V/m² that passed our other checks, our DFT code's and VASP's sizes differed by over a quarter at 3 of 36 sites of Pd and 12 of 55 of Pt."], "caution": "Some of these results are doubtful; see the notes after them.", "structure": {"origin_choice": 2, "cell": {"a": 4.691, "c": 10.924}, "sites": [["Ba", "2c", 0.25, 0.25, 0.2423], ["Pd", "2c", 0.25, 0.25, 0.6287], ["Cu", "2a", 0.75, 0.25, 0], ["Sn", "2b", 0.75, 0.25, 0.5], ["Sn", "2c", 0.25, 0.25, 0.8824]], "relaxed_in": "r²SCAN", "starting_structure": "a calculated one from the Open Quantum Materials Database"}, "values": {"sites": {"Ba": {"Vzz_1e21_V_per_m2": 4.06, "asymmetry": 0.0, "isotope": "137Ba", "quadrupole_coupling_size_MHz": 23.2, "highest_NQR_line_MHz": 11.6}, "Pd": {"Vzz_1e21_V_per_m2": -1.72, "asymmetry": 0.0, "isotope": "105Pd", "quadrupole_coupling_size_MHz": 27.5, "highest_NQR_line_MHz": 8.24}, "Cu": {"Vzz_1e21_V_per_m2": 0.22, "asymmetry": 0.0, "Vzz_axis": "along c", "isotope": "63Cu", "quadrupole_coupling_size_MHz": 1.15, "highest_NQR_line_MHz": 0.577}, "Sn1": {"Vzz_1e21_V_per_m2": -13.3, "asymmetry": 0.0}, "Sn2": {"Vzz_1e21_V_per_m2": 4.15, "asymmetry": 0.0}}}, "ground_state": {"method": "r²SCAN", "program": "our DFT code", "energy_above_hull_meV_per_atom": 48, "magnetic_order": "none"}, "notes_on_the_results": {"notes": ["By Löwdin's projections, Cu's d orbitals hold 9.74 electrons, and dxy + dx²−y² − (dxz + dyz)/2 − dz² is −0.01, with z along the axis of Vzz. These counts move charge from anions to cations, so they compare only between sites with like neighbours, and to about 0.03 electron. A positive imbalance makes Vzz more positive, but uneven p orbitals, which aren't counted, often outweigh it.", "At Ba, Pd, Sn1 and Sn2, a coarser mesh of k-points may change the gradient by up to a quarter, or by 0.04 × 10²¹ V/m² where it is small."]}, "run_times": {"this_property": ["Our DFT code, r²SCAN single point with electric field gradients (10 atoms, 1,620 k-points): 20 s on 16 vCPUs (AMD EPYC).", "Our DFT code, r²SCAN single point with electric field gradients (10 atoms, 768 k-points): 35 s on 4 vCPUs (AMD EPYC).", "Our DFT code, r²SCAN single point (10 atoms, 384 k-points): 25 s on 4 vCPUs (AMD EPYC).", "Together these used 9.3 vCPU-minutes."]}}